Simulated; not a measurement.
{"formula": "MnTiO3", "space_group": "C2/m", "property": "electric field gradients and quadrupole couplings", "method": {"name": "r²SCAN+U (U = 1.7 eV on Mn and 1.4 eV on Ti)", "program": "dft", "known_error": "In our tests on 74 crystals, none a known magnet or with a U, 83 quadrupole couplings lay typically 10% from the measured ones, but small ones can be far off, and in four salts with nearly degenerate d orbitals Fe's Mössbauer splittings were mostly 1.6 to 3 times too large."}, "notes": ["The gradients are for atoms at rest. Vzz is the tensor's principal value of largest size. A coupling is the size of eQVzz/h, for the isotope's tabulated quadrupole moment Q (Stone, IAEA, INDC(NDS)-0833, 2021). A site's number counts its element's sites in the structure's order.", "The gradients are those of the magnetic state, whose order, uneven filling of the orbitals or slight distortion can give a site a gradient or an asymmetry that the structure's symmetry forbids. Where it makes a site's atoms differ, the largest is given. An NQR line leaves out the hyperfine field of that order, which would split it.", "The remaining notes are on the crystal's structure and ground state.", "In our tests on oxides of divalent Mn or Ni, the gap in r²SCAN with a U was mostly too narrow, by up to 1.8 eV.", "r²SCAN+U can choose the wrong magnetic order, or give one to a crystal that really has none."], "caution": "Some of these results are doubtful; see the notes after them.", "values": {"sites": {"Mn": {"Vzz_1e21_V_per_m2": 4.43, "asymmetry": 0.26, "Vzz_axis": "at 49° to its shortest bond (to O)", "isotope": "55Mn", "quadrupole_coupling_size_MHz": 35.4, "highest_NQR_line_MHz": 10.5}, "Ti": {"Vzz_1e21_V_per_m2": -3.31, "asymmetry": 0.55, "isotope": "49Ti", "quadrupole_coupling_size_MHz": 19.8, "highest_NQR_line_MHz": 4.1}, "O1": {"Vzz_1e21_V_per_m2": -2.35, "asymmetry": 0.34, "isotope": "17O", "quadrupole_coupling_size_MHz": 1.46, "highest_NQR_line_MHz": 0.428}, "O2": {"Vzz_1e21_V_per_m2": 1.46, "asymmetry": 0.92, "isotope": "17O", "quadrupole_coupling_size_MHz": 0.903, "highest_NQR_line_MHz": 0.242}, "O3": {"Vzz_1e21_V_per_m2": -1.8, "asymmetry": 0.29, "isotope": "17O", "quadrupole_coupling_size_MHz": 1.12, "highest_NQR_line_MHz": 0.33}}}, "structure": {"cell": {"a": 11.527, "b": 3.377, "c": 6.071, "beta": 97.27}, "sites": [["Mn", "4i", 0.1387, 0, 0.3697], ["Ti", "4i", 0.3827, 0, 0.1197], ["O", "4i", 0.1611, 0, 0.9952], ["O", "4i", 0.3247, 0, 0.3877], ["O", "4i", 0.4616, 0, 0.7814]], "relaxed_in": "r²SCAN+U (U = 1.7 eV on Mn and 1.4 eV on Ti)", "starting_structure": "a calculated one from the Alexandria database"}, "ground_state": {"method": "r²SCAN+U", "program": "dft", "energy_above_hull_meV_per_atom": 78, "magnetic_order": "antiferromagnetic"}, "notes_on_the_results": {"notes": ["By Löwdin's projections, Mn's d orbitals hold 5.21 electrons, and dxy + dx²−y² − (dxz + dyz)/2 − dz² is +0.02, with z along the axis of Vzz. These counts move charge from anions to cations, so they compare only between sites with like neighbours, and to about 0.03 electron. A positive imbalance makes Vzz more positive, but uneven p orbitals, which aren't counted, often outweigh it.", "Where the asymmetry is near 1, Vzz's sign and axis say little.", "The remaining notes are on the crystal's structure and ground state.", "The crystal lies 78 meV per atom above another structure of this formula, a measured one (COD 9007384) in space group R-3."]}, "run_times": {"this_property": ["r²SCAN+U single point with electric field gradients (20 atoms, 192 k-points, spin-polarised): 19 s on 16 vCPUs (AMD EPYC).", "r²SCAN+U single point (20 atoms, 192 k-points, spin-polarised): 46 s on 16 vCPUs (AMD EPYC).", "Together these used 17 vCPU-minutes."]}}